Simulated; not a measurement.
{"formula": "Cs2U3RuO12", "space_group": "R-3m", "property": "refractive index and optical absorption", "method": {"name": "r²SCAN by independent particles, moved to HSE06's gap, without excitons, local fields, phonons or spin–orbit coupling", "program": "dft", "known_error": "We have no test on magnets, and in our tests on 54 other crystals with direct gaps over 1.2 eV, it missed the refractive index measured below the gap by 3% on average."}, "notes": ["Spin–orbit coupling, which is left out, may change the gap and this spectrum.", "The onsets share the error of HSE06's gap. In our one test on a magnet of a 4d or 5d metal HSE06's gap was about 2 eV wider than the measured one, and in 44 magnetic insulators of 3d metals it missed by 0.7 eV on average.", "The remaining notes are on the crystal's structure and ground state.", "The magnetic orders were compared without spin–orbit coupling, which is strong on Ru, and can change which is lowest.", "r²SCAN can choose the wrong magnetic order, or give one to a crystal that really has none."], "caution": "Some of these results are doubtful; see the notes after them.", "values": {"refractive_index_at_long_wavelengths": 2.17, "electronic_permittivity": 4.71, "refractive_index_at_589_nm": 2.34, "refractive_index_at_589_nm_by_polarisation": {"across c": 2.29, "along c": 2.44}, "birefringence_at_long_wavelengths": 0.111, "birefringence_at_589_nm": 0.157, "abbe_number": null, "onset_of_direct_absorption_at_1_per_μm_eV": 2.1, "onset_above_band_gap_eV": 0.19, "onset_of_direct_absorption_at_10_per_μm_eV": 3.0, "direct_absorption_at_589_nm_per_μm": 1.0, "efficiency_of_an_ideal_solar_cell_0.5_μm_thick_by_direct_absorption_percent": 16.6}, "structure": {"cell": {"a": 7.885, "c": 18.05}, "sites": [["Cs", "6c", 0, 0, 0.3717], ["U", "9d", 0.5, 0, 0.5], ["Ru", "3a", 0, 0, 0], ["O", "18h", 0.1191, 0.8809, 0.9385], ["O", "18h", 0.1272, 0.8728, 0.1944]], "relaxed_in": "r²SCAN", "starting_structure": "a calculated one from the Alexandria database"}, "ground_state": {"method": "r²SCAN", "program": "dft", "energy_above_hull_meV_per_atom": 16, "magnetic_order": "antiferromagnetic"}, "notes_on_the_results": {"notes": ["Every transition is moved up by 1.42 eV, which makes the least direct gap 1.91 eV, as in HSE06. That is also its band gap.", "The transition across r²SCAN's least direct gap is forbidden or nearly so: its Kane energy 2|p|²/m is under 0.01 eV. No transition at that point up to 3.0 eV higher has a mean Kane energy of 1 eV.", "Some polarisation reaches 1 per μm at 2.02 eV, and each has done so by 2.33 eV. But they don't all reach it at once until 2.78 eV. By axis, it is first reached at 2.41 eV across c and 2.06 eV along c.", "Up to 9 eV, the mean ε₂, smoothed by 0.1 eV, has peaks of 1.5 at 3.1 eV, 4.5 at 4.9 eV and 4.3 at 7.5 eV.", "Light of 589 nm lies above the direct gap, so the index there is the real part of a complex one, which we haven't tested and which can change fast with the wavelength. The mean index rises by 0.1243 from 656 to 486 nm, for an Abbe number of 10.8, which doesn't count, since the crystal absorbs at or near those wavelengths.", "Sunlight (AM1.5G) offers 16.7 mA/cm² above the band gap of 1.91 eV, of which a film 500 nm thick on a mirror, with no reflection at its front, absorbs 11.2. With only the radiative loss of a perfect absorber with that gap, a film's efficiency would be 16.6%. That is as uncertain as the absorption near the edge.", "The shift exceeds the gap that it corrects, so the strength of the absorption near the edge is uncertain. Where that absorption is strong, the index is uncertain too, even at long wavelengths. In a magnet one shift for all transitions is crude, and those within an ion's own shell, which colour many such crystals, are missing. Its magnetic order, with its orbitals, has less symmetry than the given structure, and so adds to any difference between polarisations. Domains, or warmth, would average that part out. With uranium, spin–orbit coupling could lower the edge by anything from almost nothing to about 1.2 eV, and no value from this spectrum is corrected for that. If p, d or f levels of uranium form a band edge, spin–orbit coupling mixes them, which can brighten a weak or forbidden transition, though not one that parity forbids, and can shrink the spread between polarisations. r²SCAN misplaces the f levels of uranium, so the transitions from or to them are unreliable.", "The order of its spins splits polarisations that the given structure makes alike, so the spread of the onsets is unsure, and the birefringence may owe something to that order.", "HSE06 can hold up moments and open a false gap in a compound of a 4d or 5d metal that is really a metal, as many ruthenates and molybdates are.", "The remaining notes are on the crystal's structure and ground state.", "In its magnetic order, a distortion strains the crystal by up to 0.3% and shifts atoms by up to 0.08 Å, which is averaged out in the structure that is given.", "The ground state's band edges weren't searched for again with spin–orbit coupling, so its gap with that may be too wide.", "Without a U, the gap in r²SCAN of a compound with moments on an open d shell can be several times too narrow."]}, "run_times": {"this_property": ["HSE06 single point with band energies (36 atoms, 12 k-points, bands at 9 k-points, spin-polarised): 7.3 min on 32 vCPUs (AMD EPYC).", "r²SCAN single point with independent-particle optics, 2 runs (36 atoms, 64 k-points, spin-polarised): 75 s (1 k-point for the optics, 125 empty bands) and 1.8 h (210 empty bands, k·p interpolation between the k-points) on 16 vCPUs (Intel Xeon).", "Together these used 33 vCPU-hours."]}}